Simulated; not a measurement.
{"series": "Ions by the loss of Me from GeMeX3, in the gas", "what_changes": "the ligand X", "about": "These values are gathered from the members' own records, and the series may have further members that aren't given here. A pair of members is compared in the methods that have both. The methods disagree on it if two put it in opposite orders, each by more than any stated margin, and it's otherwise too close to tell if one is within that margin. Signs are counted likewise. A percentage is null where the mean size is within the margin. Agreement between methods doesn't show that they're right.", "quantities": [{"quantity": "the threshold at 0 K of dissociative attachment, with the electron on what is lost, in eV", "methods_and_checks": ["A threshold is the least energy that an electron has to bring for the parts at rest, with no barrier or resonance calculated, and a negative one means that the step gives out energy. Single points in PySCF, in a triple-zeta basis with diffuse functions (quadruple zeta for CCSD(T)), on ωB97X-D3(BJ) structures, with a shared spin–orbit shift and, unless the value is vertical, zero-point energy. A member may never have been made. Each ion has the lowest form that any start reached. Other isomers weren't searched for, and may lie lower. Thresholds of attachment aren't checked against measurements."], "members": [{"member": "e⁻ + GeH3Me → GeH3 + CH3⁻ (X = H)", "ωB97M-V": 3.25, "PBE0-D3(BJ)": 3.32, "r²SCAN-D4": 3.19, "B2GP-PLYP-D3(BJ)": 3.33, "CCSD(T)": 3.27}, {"member": "e⁻ + GeMeF3 → GeF3 + CH3⁻ (X = F)", "ωB97M-V": 3.6, "PBE0-D3(BJ)": 3.65, "r²SCAN-D4": 3.52, "B2GP-PLYP-D3(BJ)": 3.71, "CCSD(T)": 3.72}, {"member": "e⁻ + GeMeCl3 → GeCl3 + CH3⁻ (X = Cl)", "ωB97M-V": 3.29, "PBE0-D3(BJ)": 3.32, "r²SCAN-D4": 3.19, "B2GP-PLYP-D3(BJ)": 3.38, "CCSD(T)": 3.38}, {"member": "e⁻ + GeMeBr3 → GeBr3 + CH3⁻ (X = Br)", "ωB97M-V": 3.12, "PBE0-D3(BJ)": 3.14, "r²SCAN-D4": 3.0, "B2GP-PLYP-D3(BJ)": 3.2, "CCSD(T)": 3.2}, {"member": "e⁻ + GeMeI3 → GeI3 + CH3⁻ (X = I)", "ωB97M-V": 2.93, "PBE0-D3(BJ)": 2.94, "r²SCAN-D4": 2.78, "B2GP-PLYP-D3(BJ)": 2.98, "CCSD(T)": 2.96}, {"member": "e⁻ + GeMe(NH2)3 → Ge(NH2)3 + CH3⁻ (X = NH2, amido)", "ωB97M-V": 3.28, "PBE0-D3(BJ)": 3.28, "r²SCAN-D4": 3.11, "B2GP-PLYP-D3(BJ)": 3.34, "CCSD(T)": 3.35}, {"member": "e⁻ + GeMe(OH)3 → Ge(OH)3 + CH3⁻ (X = OH, hydroxo)", "ωB97M-V": 3.42, "PBE0-D3(BJ)": 3.45, "r²SCAN-D4": 3.3, "B2GP-PLYP-D3(BJ)": 3.5, "CCSD(T)": 3.51}, {"member": "e⁻ + GeMe(OMe)3 → Ge(OMe)3 + CH3⁻ (X = OMe, methoxo)", "ωB97M-V": 3.4, "PBE0-D3(BJ)": 3.4, "r²SCAN-D4": 3.23, "B2GP-PLYP-D3(BJ)": 3.46}], "agreement": {"margin": 0.05, "all methods": {"on_each_member's_sign": {"agree": 8, "disagree": 0}, "on_each_pair's_order": {"agree": 22, "disagree": 1, "too_close_to_tell": 5}}, "PBE0-D3(BJ) against ωB97M-V": {"on_each_member's_sign": {"agree": 8, "disagree": 0}, "on_each_pair's_order": {"agree": 24, "disagree": 0, "too_close_to_tell": 4}, "mean_difference": 0.0262, "mean_absolute_difference_as_percent_of_the_mean_size": 0.8, "mean_absolute_difference_in_changes_between_members_as_percent_of_their_mean_size": 12.2}, "r²SCAN-D4 against ωB97M-V": {"on_each_member's_sign": {"agree": 8, "disagree": 0}, "on_each_pair's_order": {"agree": 22, "disagree": 0, "too_close_to_tell": 6}, "mean_difference": -0.121, "mean_absolute_difference_as_percent_of_the_mean_size": 3.7, "mean_absolute_difference_in_changes_between_members_as_percent_of_their_mean_size": 20.6}, "B2GP-PLYP-D3(BJ) against ωB97M-V": {"on_each_member's_sign": {"agree": 8, "disagree": 0}, "on_each_pair's_order": {"agree": 24, "disagree": 0, "too_close_to_tell": 4}, "mean_difference": 0.0762, "mean_absolute_difference_as_percent_of_the_mean_size": 2.3, "mean_absolute_difference_in_changes_between_members_as_percent_of_their_mean_size": 9.5}, "CCSD(T) against ωB97M-V": {"on_each_member's_sign": {"agree": 7, "disagree": 0}, "on_each_pair's_order": {"agree": 18, "disagree": 0, "too_close_to_tell": 3}, "mean_difference": 0.0714, "mean_absolute_difference_as_percent_of_the_mean_size": 2.2, "mean_absolute_difference_in_changes_between_members_as_percent_of_their_mean_size": 16.6}}}, {"quantity": "the threshold at 0 K of dissociative ionisation, in eV", "methods_and_checks": ["A threshold is the least energy that an electron has to bring for the parts at rest, with no barrier or resonance calculated, and a negative one means that the step gives out energy. Single points in PySCF, in a triple-zeta basis with diffuse functions (quadruple zeta for CCSD(T)), on ωB97X-D3(BJ) structures, with a shared spin–orbit shift and, unless the value is vertical, zero-point energy. A member may never have been made. Each ion has the lowest form that any start reached. Other isomers weren't searched for, and may lie lower. The check that follows covers only the members that are marked as within it. On 16 measured thresholds of dissociative ionisation (of halomethanes, three hydrides and three carbonyls), ωB97M-V is off by a mean of 0.25 eV (2.1%), which passes the limit of 3% that was set beforehand, as do its trends."], "members": [{"member": "e⁻ + GeH3Me → GeH3⁺ + CH3 + 2 e⁻ (X = H)", "ωB97M-V": 11.2, "PBE0-D3(BJ)": 11.25, "r²SCAN-D4": 11.22, "B2GP-PLYP-D3(BJ)": 11.18, "CCSD(T)": 11.3}, {"member": "e⁻ + GeMeF3 → GeF3⁺ + CH3 + 2 e⁻ (X = F)", "ωB97M-V": 13.77, "PBE0-D3(BJ)": 13.73, "r²SCAN-D4": 13.59, "B2GP-PLYP-D3(BJ)": 13.74, "CCSD(T)": 13.79}, {"member": "e⁻ + GeMeCl3 → GeCl3⁺ + CH3 + 2 e⁻ (X = Cl)", "ωB97M-V": 11.83, "PBE0-D3(BJ)": 11.78, "r²SCAN-D4": 11.65, "B2GP-PLYP-D3(BJ)": 11.79, "CCSD(T)": 11.87}, {"member": "e⁻ + GeMeBr3 → GeBr3⁺ + CH3 + 2 e⁻ (X = Br)", "ωB97M-V": 11.3, "PBE0-D3(BJ)": 11.21, "r²SCAN-D4": 11.07, "B2GP-PLYP-D3(BJ)": 11.21, "CCSD(T)": 11.31}, {"member": "e⁻ + GeMeI3 → GeI3⁺ + CH3 + 2 e⁻ (X = I)", "ωB97M-V": 10.63, "PBE0-D3(BJ)": 10.49, "r²SCAN-D4": 10.32, "B2GP-PLYP-D3(BJ)": 10.45, "CCSD(T)": 10.56}, {"member": "e⁻ + GeMe(NH2)3 → Ge(NH2)3⁺ + CH3 + 2 e⁻ (X = NH2, amido)", "ωB97M-V": 9.36, "PBE0-D3(BJ)": 9.28, "r²SCAN-D4": 9.19, "B2GP-PLYP-D3(BJ)": 9.3, "CCSD(T)": 9.41}, {"member": "e⁻ + GeMe(OH)3 → Ge(OH)3⁺ + CH3 + 2 e⁻ (X = OH, hydroxo)", "ωB97M-V": 11.16, "PBE0-D3(BJ)": 11.09, "r²SCAN-D4": 10.96, "B2GP-PLYP-D3(BJ)": 11.1, "CCSD(T)": 11.18}, {"member": "e⁻ + GeMe(OMe)3 → Ge(OMe)3⁺ + CH3 + 2 e⁻ (X = OMe, methoxo)", "ωB97M-V": 10.54, "PBE0-D3(BJ)": 10.45, "r²SCAN-D4": 10.29, "B2GP-PLYP-D3(BJ)": 10.38}], "agreement": {"margin": 0.05, "all methods": {"on_each_member's_sign": {"agree": 8, "disagree": 0}, "on_each_pair's_order": {"agree": 25, "disagree": 1, "too_close_to_tell": 2}}, "PBE0-D3(BJ) against ωB97M-V": {"on_each_member's_sign": {"agree": 8, "disagree": 0}, "on_each_pair's_order": {"agree": 25, "disagree": 0, "too_close_to_tell": 3}, "mean_difference": -0.0637, "mean_absolute_difference_as_percent_of_the_mean_size": 0.7, "mean_absolute_difference_in_changes_between_members_as_percent_of_their_mean_size": 4.3}, "r²SCAN-D4 against ωB97M-V": {"on_each_member's_sign": {"agree": 8, "disagree": 0}, "on_each_pair's_order": {"agree": 25, "disagree": 1, "too_close_to_tell": 2}, "mean_difference": -0.187, "mean_absolute_difference_as_percent_of_the_mean_size": 1.7, "mean_absolute_difference_in_changes_between_members_as_percent_of_their_mean_size": 7.3}, "B2GP-PLYP-D3(BJ) against ωB97M-V": {"on_each_member's_sign": {"agree": 8, "disagree": 0}, "on_each_pair's_order": {"agree": 26, "disagree": 0, "too_close_to_tell": 2}, "mean_difference": -0.08, "mean_absolute_difference_as_percent_of_the_mean_size": 0.7, "mean_absolute_difference_in_changes_between_members_as_percent_of_their_mean_size": 4.9}, "CCSD(T) against ωB97M-V": {"on_each_member's_sign": {"agree": 7, "disagree": 0}, "on_each_pair's_order": {"agree": 19, "disagree": 0, "too_close_to_tell": 2}, "mean_difference": 0.0243, "mean_absolute_difference_as_percent_of_the_mean_size": 0.4, "mean_absolute_difference_in_changes_between_members_as_percent_of_their_mean_size": 3.9}}}, {"quantity": "the threshold at 0 K of dissociative attachment, with the electron on what remains, in eV", "methods_and_checks": ["A threshold is the least energy that an electron has to bring for the parts at rest, with no barrier or resonance calculated, and a negative one means that the step gives out energy. Single points in PySCF, in a triple-zeta basis with diffuse functions (quadruple zeta for CCSD(T)), on ωB97X-D3(BJ) structures, with a shared spin–orbit shift and, unless the value is vertical, zero-point energy. A member may never have been made. Each ion has the lowest form that any start reached. Other isomers weren't searched for, and may lie lower. Thresholds of attachment aren't checked against measurements."], "members": [{"member": "e⁻ + GeH3Me → GeH3⁻ + CH3 (X = H)", "ωB97M-V": 1.68, "PBE0-D3(BJ)": 1.67, "r²SCAN-D4": 1.48, "B2GP-PLYP-D3(BJ)": 1.76, "CCSD(T)": 1.71}, {"member": "e⁻ + GeMeF3 → GeF3⁻ + CH3 (X = F)", "ωB97M-V": -0.16, "PBE0-D3(BJ)": -0.08, "r²SCAN-D4": -0.22, "B2GP-PLYP-D3(BJ)": -0.08, "CCSD(T)": 0.0}, {"member": "e⁻ + GeMeCl3 → GeCl3⁻ + CH3 (X = Cl)", "ωB97M-V": -0.53, "PBE0-D3(BJ)": -0.49, "r²SCAN-D4": -0.66, "B2GP-PLYP-D3(BJ)": -0.47, "CCSD(T)": -0.42}, {"member": "e⁻ + GeMeBr3 → GeBr3⁻ + CH3 (X = Br)", "ωB97M-V": -0.69, "PBE0-D3(BJ)": -0.66, "r²SCAN-D4": -0.84, "B2GP-PLYP-D3(BJ)": -0.64, "CCSD(T)": -0.61}, {"member": "e⁻ + GeMeI3 → GeI3⁻ + CH3 (X = I)", "ωB97M-V": -0.83, "PBE0-D3(BJ)": -0.81, "r²SCAN-D4": -0.98, "B2GP-PLYP-D3(BJ)": -0.76, "CCSD(T)": -0.76}, {"member": "e⁻ + GeMe(NH2)3 → Ge(NH2)3⁻ + CH3 (X = NH2, amido)", "ωB97M-V": 1.79, "PBE0-D3(BJ)": 1.83, "r²SCAN-D4": 1.62, "B2GP-PLYP-D3(BJ)": 1.83, "CCSD(T)": 1.84}, {"member": "e⁻ + GeMe(OH)3 → Ge(OH)3⁻ + CH3 (X = OH, hydroxo)", "ωB97M-V": 0.93, "PBE0-D3(BJ)": 1.01, "r²SCAN-D4": 0.82, "B2GP-PLYP-D3(BJ)": 0.99, "CCSD(T)": 1.04}, {"member": "e⁻ + GeMe(OMe)3 → Ge(OMe)3⁻ + CH3 (X = OMe, methoxo)", "ωB97M-V": 0.84, "PBE0-D3(BJ)": 0.89, "r²SCAN-D4": 0.69, "B2GP-PLYP-D3(BJ)": 0.93}], "agreement": {"margin": 0.05, "all methods": {"on_each_member's_sign": {"agree": 7, "disagree": 0, "too_close_to_tell": 1}, "on_each_pair's_order": {"agree": 28, "disagree": 0}}, "PBE0-D3(BJ) against ωB97M-V": {"on_each_member's_sign": {"agree": 8, "disagree": 0}, "on_each_pair's_order": {"agree": 28, "disagree": 0}, "mean_difference": 0.0412, "mean_absolute_difference_as_percent_of_the_mean_size": 4.7, "mean_absolute_difference_in_changes_between_members_as_percent_of_their_mean_size": 2.8}, "r²SCAN-D4 against ωB97M-V": {"on_each_member's_sign": {"agree": 8, "disagree": 0}, "on_each_pair's_order": {"agree": 28, "disagree": 0}, "mean_difference": -0.14, "mean_absolute_difference_as_percent_of_the_mean_size": 15.0, "mean_absolute_difference_in_changes_between_members_as_percent_of_their_mean_size": 3.8}, "B2GP-PLYP-D3(BJ) against ωB97M-V": {"on_each_member's_sign": {"agree": 8, "disagree": 0}, "on_each_pair's_order": {"agree": 28, "disagree": 0}, "mean_difference": 0.0663, "mean_absolute_difference_as_percent_of_the_mean_size": 7.1, "mean_absolute_difference_in_changes_between_members_as_percent_of_their_mean_size": 1.6}, "CCSD(T) against ωB97M-V": {"on_each_member's_sign": {"agree": 6, "disagree": 0, "too_close_to_tell": 1}, "on_each_pair's_order": {"agree": 21, "disagree": 0}, "mean_difference": 0.0871, "mean_absolute_difference_as_percent_of_the_mean_size": 9.2, "mean_absolute_difference_in_changes_between_members_as_percent_of_their_mean_size": 3.9}}}]}